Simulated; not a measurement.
{"formula": "Ca4PbBiF", "space_group": "Cmcm", "property": "relaxed structure and formation energy", "method": {"name": "r²SCAN+rVV10", "program": "dft"}, "notes": ["A learned potential took the relaxation's first steps, and DFT finished it. No distortion of lower symmetry was looked for, except any that an order of spins or orbitals brings, so the crystal may be unstable against one.", "The values with spin–orbit coupling rest on a further run, with no atom moved. All the others leave it out.", "The hull is built from a list of measured and predicted phases of these elements, in the same method. Most of those were relaxed by a learned potential and then loosely by DFT, which in a few left the potential's cell as it was.", "Without spin–orbit coupling, which lowers free atoms of Tl, Pb, Bi and Po, the cohesive energy is too high.", "A label such as Ca1 counts that element's sites, in the structure's order.", "The formation energy is relative to fcc Ca, fcc Pb, rhombohedral Bi and F₂ molecules.", "Our list of phases has no other structure of this formula, so none was compared.", "Its two gaps alone don't show whether spin–orbit coupling has inverted the bands.", "Without spin–orbit coupling, the gap in r²SCAN+rVV10 of a compound of Pb, Bi or Po can be far wider than the real one, as it is in PbTe and Bi₂Te₃.", "With spin–orbit coupling a gap in r²SCAN+rVV10 is usually too narrow, unless the bands are inverted, so it needn't be nearer the real one than the gap without."], "caution": "Some of these results are doubtful; see the notes after them.", "structure": {"cell": {"a": 6.693, "b": 17.161, "c": 6.678}, "sites": [["Ca", "4c", 0, 0.0661, 0.25], ["Ca", "4c", 0, 0.4248, 0.25], ["Ca", "8d", 0.25, 0.25, 0], ["Pb", "4c", 0, 0.8816, 0.25], ["Bi", "4c", 0, 0.6146, 0.25], ["F", "4c", 0, 0.2587, 0.25]], "relaxed_in": "r²SCAN+rVV10", "before_relaxation": {"source": "a calculated one from the Alexandria database", "space_group": "Cmcm", "cell": {"a": 6.787, "b": 17.386, "c": 6.773}, "sites": [["Ca", "4c", 0, 0.0663, 0.25], ["Ca", "4c", 0, 0.4256, 0.25], ["Ca", "8d", 0.25, 0.25, 0], ["Pb", "4c", 0, 0.8821, 0.25], ["Bi", "4c", 0, 0.6146, 0.25], ["F", "4c", 0, 0.2577, 0.25]]}}, "values": {"formation_energy_eV_per_atom": -1.58, "energy_above_hull_meV_per_atom": 33, "cohesive_energy_eV_per_atom": 3.78, "band_gap_eV": 0.68, "gap_is_direct": false, "least_direct_gap_eV": 0.72, "density_g_per_cm3": 5.16, "volume_Å3_per_atom": 27.4, "magnetic_order": "none", "formation_energy_with_spin_orbit_eV_per_atom": -1.575, "band_gap_with_spin_orbit_eV": 0.31, "least_direct_gap_with_spin_orbit_eV": 0.35, "dimensions_of_bonding": 3, "is_polar": false, "nearest_neighbours_Å": {"Ca–F": 2.37, "Ca–Pb": 3.16, "Ca–Bi": 3.26}, "neighbours": {"Ca1": "3 Pb (1 at 3.16 and 2 at 3.46 Å), 2 Bi at 3.45 Å and 8 Ca (4 at 3.94, 2 at 4.04 and 2 at 4.13 Å)", "Ca2": "1 F at 2.85 Å, 3 Bi (1 at 3.26 and 2 at 3.41 Å) and 2 Pb at 3.43 Å", "Ca3": "2 F at 2.37 Å (180° apart), 2 Pb at 3.27 Å and 2 Bi at 3.31 Å", "Pb": "9 Ca at 3.16 to 3.46 Å", "Bi": "9 Ca at 3.26 to 3.45 Å", "F": "5 Ca (4 at 2.37 and 1 at 2.85 Å) [FCa₅ square pyramid]"}, "shortest_distances_of_other_pairs_Å": {"Ca–Ca": 3.34}, "lowest_mixture_of_other_formulas": [{"formula": "Ca2Pb", "space_group": "Pnma", "share_of_atoms": 0.429, "formation_energy_eV_per_atom": -0.714, "structure_is_from": "the Materials Project"}, {"formula": "Ca5Bi3F", "space_group": "I4/mcm", "share_of_atoms": 0.429, "formation_energy_eV_per_atom": -1.619, "structure_is_by_analogy": true}, {"formula": "CaF2", "space_group": "Fm-3m", "share_of_atoms": 0.143, "formation_energy_eV_per_atom": -4.289, "structure_is_from": "the Materials Project"}], "energy_above_that_mixture_meV_per_atom": 33}, "notes_on_the_results": {"notes": ["With a gap as narrow as this crystal's, r²SCAN+rVV10 can put the wrong valley lowest, as it does in Ge.", "No moments survive from a start with parallel spins.", "The band gap is indirect, from Γ to the zone-boundary point k = (0, 1, 0). The least direct gap lies at the zone-boundary point k = (0, 1, 0). Here k is in the reciprocal axes of the conventional cell."], "on_the_method": {"known_error": "On compounds with a large volume per atom in our tests, it missed measured formation enthalpies by 0.06 eV per atom and volumes by 1.7% on average. Its competing phases and elements may have used any of our builds. Put on one zero, their energies agreed within 0.13 meV per atom in nine of ten, but about one magnetic run in fifty ended in another state."}}, "run_times": {"relaxation_and_ground_state": ["The learned potential PET-MAD, first guess at the structure, which DFT may not use (14 atoms): 15 s on 4 vCPUs (AMD EPYC).", "r²SCAN+rVV10 single point, 2 runs (14 atoms, 36 k-points): 11 s and 28 s (spin-polarised) on 4 vCPUs (Intel Xeon).", "r²SCAN+rVV10 single point (14 atoms, 120 k-points): 14 s on 16 vCPUs (Intel Xeon).", "r²SCAN+rVV10 relaxation (14 atoms, 75 k-points, 5 steps): 13 s on 16 vCPUs (Intel Xeon).", "r²SCAN+rVV10 single point with band energies (14 atoms, 75 k-points, bands at 62 k-points): 22 s on 16 vCPUs (Intel Xeon).", "r²SCAN+rVV10 single point with band energies, 3 runs (14 atoms, 75 k-points): from 15 s (bands at 7 k-points) to 19 s (bands at 8 k-points) on 4 vCPUs (Intel Xeon), summing to 50 s.", "r²SCAN+rVV10+SOC single point with band energies, 2 runs (14 atoms, 36 k-points): 17 s (with a search for the band edges over many further k-points) and 20 s (bands at 10 k-points) on 16 vCPUs (Intel Xeon).", "Together these used 30 vCPU-minutes."]}}